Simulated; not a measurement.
{"formula": "Ba5HfN4F2", "space_group": "Amm2", "property": "large polarons", "method": {"name": "r²SCAN, by Fröhlich's model and Feynman's solution of it, from the band masses, the Born charges and the vibrations at Γ", "program": "dft", "known_error": "In our tests on six simple semiconductors and halides, the electrons' coupling lay within 20% of the value that follows from measurements in five (listed by Devreese, arXiv:cond-mat/0004497) and was half of it in CuCl (whose measured phonon we took from memory), and holes, edges of d or f bands and compounds of Pb, Bi or Po weren't tested."}, "notes": ["Spin–orbit coupling is left out. Where an edge is made of the levels of Hf, other than s levels, it can change that carrier's mass severalfold, and the other values change with the mass.", "Masses are in electron masses, at the polar phonons' energy from each band edge, and α is the Fröhlich coupling. The model leaves out short-range forces, which can trap a carrier whatever its α.", "Here k is in the reciprocal vectors of the cell that is given.", "The remaining notes are on the crystal's structure and ground state.", "The gap in r²SCAN is typically 20 to 30% too narrow, by our tests."], "caution": "Some of these results are doubtful; see the notes after them.", "values": {"electron_frohlich_coupling": 1.67, "electron_polaron_binding_meV": 77, "electron_polaron_mass_m_e": 0.81, "hole_frohlich_coupling": 2.62, "hole_polaron_binding_meV": 123, "hole_polaron_mass_m_e": 2.5, "mean_longitudinal_polar_phonon_meV": 45}, "structure": {"cell": {"a": 7.793, "b": 10.548, "c": 6.421}, "sites": [["Ba", "2a", 0, 0, 0], ["Ba", "8f", 0.2791, 0.1803, 0.4905], ["Hf", "2b", 0.5, 0, 0.0134], ["N", "4c", 0.2825, 0, 0.2024], ["N", "4e", 0.5, 0.1596, 0.8236], ["F", "4d", 0, 0.2124, 0.7636]], "relaxed_in": "r²SCAN", "starting_structure": "a calculated one from the Alexandria database"}, "ground_state": {"method": "r²SCAN", "program": "dft", "energy_above_hull_meV_per_atom": 36, "magnetic_order": "none"}, "notes_on_the_results": {"notes": ["ε∞ is 5.40 and ε₀ is 15.2, and 1/ε∞ − 1/ε₀, as a mean over directions, is 0.119. The longitudinal polar modes that screen most lie between 22 and 70 meV. One mean stands for them only roughly.", "Electrons, at Γ: the conductivity mass is 0.59, and α uses ⟨√m⟩² = 0.61. Summed over the polar modes, α is 1.67, and with a mean phonon of 45 meV the length √(ħ/2mω) is 11.8 Å. The polaron is bound by 77.0 meV, and its mass is 0.81.", "Holes, at the zone-boundary point k = (0.5, 0, 0): the conductivity mass is 1.2, and α uses ⟨√m⟩² = 1.5. Summed over the polar modes, α is 2.62, and with a mean phonon of 45 meV the length √(ħ/2mω) is 7.5 Å. The polaron is bound by 123 meV, and its mass is 2.5. With the band's anisotropy, the coupling is taken to add to the polaron's mass as α = 3.34 would in a round band. By direction and band, the masses run from about 0.76 to 10 or more, so one mass stands for them only roughly. At Γ the valence bands are within 0.03 eV of this edge, which a parabola with that conductivity mass wouldn't be, so the holes' values are rough.", "With so narrow a calculated gap, ε∞ and a light band's mass can be far off, and the polarons' values with them."]}, "run_times": {"this_property": ["r²SCAN DFPT Γ-point phonons, permittivity and Born charges with their ground state (12 atoms, 96 k-points, further k-points of its own for the field's response): 49 s on 16 vCPUs (AMD EPYC).", "r²SCAN single point with band energies, 5 runs (12 atoms, 45 k-points): from 9 s (bands at 6 k-points) to 22 s (bands at 56 k-points) on 4 vCPUs (AMD EPYC), summing to 73 s.", "Together these used 18 vCPU-minutes."]}}